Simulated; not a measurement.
{"formula": "Rb(NH3)2Br", "space_group": "C2/c", "property": "effective masses", "method": {"name": "r²SCAN+rVV10 without spin–orbit coupling or phonons, as the bare bands' conductivity masses, averaged over each edge's carriers at 300 K", "program": "The DFT code and BoltzTraP2 26.3.1", "known_error": "We have no test on bands as narrow as its holes', whose masses depend strongly on the functional, and whose real carriers often hop as small polarons, while in our tests the electrons' masses of 12 semiconductors were 8% off HSE06's."}, "notes": ["A carrier's mass is the harmonic mean over directions.", "The distance to the next band is the least at one k-point, among the states within 0.1 eV of the edge.", "The remaining notes are on the crystal's structure and ground state.", "The gap in r²SCAN+rVV10 is typically 20 to 30% too narrow, by our tests."], "caution": "The crystal's structure or ground state is in some doubt; see the notes after the results.", "values": {"electron_mass_mₑ": 0.41, "electron_masses_by_direction_mₑ": {"at 12° from a": 0.4, "along b": 0.41, "at 12° from the normal to the ab plane": 0.43}, "electron_density_of_states_mass_mₑ": 0.41, "effective_density_of_conduction_states_at_300_K_per_cm3": 6.5e+18, "conduction_bottom_at": "Γ", "distance_to_the_next_conduction_band_eV": 1.46, "hole_mass_mₑ": 3.6, "hole_masses_by_direction_mₑ": {"at 10° from the normal to the bc plane": 1.5, "along b": 10, "at 10° from c": 12}, "hole_density_of_states_mass_mₑ": 4.4, "effective_density_of_valence_states_at_300_K_per_cm3": 2.3e+20, "valence_top_at": "Γ", "distance_to_the_next_valence_band_eV": 0.16}, "structure": {"cell": {"a": 11.295, "b": 8.3, "c": 7.039, "beta": 127}, "sites": [["Rb", "4e", 0, 0.2097, 0.25], ["N", "8f", 0.2068, 0.4512, 0.26], ["H", "8f", 0.1215, 0.4468, 0.0831], ["H", "8f", 0.2139, 0.4339, 0.8162], ["H", "8f", 0.2024, 0.0691, 0.7353], ["Br", "4e", 0, 0.7994, 0.25]], "relaxed_in": "r²SCAN+rVV10", "starting_structure": "a calculated one from the Alexandria database"}, "ground_state": {"method": "r²SCAN+rVV10", "program": "dft", "energy_above_hull_meV_per_atom": 16, "magnetic_order": "none"}, "notes_on_the_results": {"notes": ["The remaining notes are on the crystal's structure and ground state.", "The crystal's relaxation moved far from the starting structure.", "The crystal's strongest bonds, judged by their lengths, formed chains before its relaxation, and now form a three-dimensional network."]}, "run_times": {"this_property": ["r²SCAN+rVV10 single point with band energies, 6 runs (20 atoms, 36 k-points): from 4 s (bands at 26 k-points) to 14 s (bands at 287 k-points) on 16 vCPUs (Intel Xeon), summing to 58 s.", "BoltzTraP2, band interpolation and Boltzmann transport (20 atoms, 7 bands, 524 irreducible k-points): 27 s on 4 vCPUs (Intel Xeon).", "Together these used 17 vCPU-minutes."]}}